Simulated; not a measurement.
{"formula": "K2TlGaF6", "space_group": "R-3", "property": "orbital make-up of the electronic states", "method": {"name": "r²SCAN, with Löwdin's projections of the states", "program": "our DFT code", "known_error": "In our tests on 61 crystals, our DFT code and VASP agreed within 0.05 eV on a centre and 1 point on a share nine times in ten, but another choice of orbitals often changes a share by 10 to 60% of itself, and typically moves a centre by 0.1 eV, or by 0.3 for an early metal's d and 0.7 for a metal's p."}, "notes": ["Our DFT code projects the states on free atoms' orbitals, made orthogonal by Löwdin's method, and our own script averages over energy, so counts and shares are approximate.", "A shell's centre is the mean energy of the middle 80% of its filled states, over all its element's atoms, and its marks are the means around their 10% and 90% points. Its count includes its share of the bonds, so a formally empty shell has one too.", "What a shell has below the lowest energy that is counted, as in the 2s bands of N, O and F, is left out, so its count can be short.", "Energies are from the valence-band top, and states are counted down to −12 eV, or −17 for K 3p, Tl 6s and Ga 4s. A shell may have gaps between its marks, so its centre is a mean and needn't be a level. Weight in a distant band can pull a mark far out, and the centre too.", "The shares of the highest filled and the lowest empty state are means over any states that are degenerate with them. Those within 0.3 eV can differ, since a flatter band nearby can outweigh that state.", "The rest of the states lies in shells that aren't named, such as most elements' outer s, or in no orbital, as between the atoms. Most metals' empty p shells aren't projected on, so their neighbours' counts and shares take in part of that weight.", "These states are calculated without spin–orbit coupling, which would split Tl 6p.", "The remaining notes are on the crystal's structure and ground state.", "Without spin–orbit coupling, the gap in r²SCAN of a halide of Tl or Pb is typically about 10% too narrow.", "With spin–orbit coupling a gap in r²SCAN is usually too narrow, so it needn't be nearer the real one than the gap without."], "values": {"filled_shells": {"K 3p": {"electrons_per_atom": 6.0, "centre_eV": -11.03, "lower_mark_eV": -11.1, "upper_mark_eV": -11.0}, "Tl 6s": {"electrons_per_atom": 1.8, "centre_eV": -1.88, "lower_mark_eV": -4.6, "upper_mark_eV": -0.1}, "Tl 6p": {"electrons_per_atom": 0.4, "centre_eV": -2.95, "lower_mark_eV": -6.7, "upper_mark_eV": -2.1}, "Ga 4s": {"electrons_per_atom": 0.4, "centre_eV": -5.82, "lower_mark_eV": -6.0, "upper_mark_eV": -5.4}, "Ga 4p": {"electrons_per_atom": 0.6, "centre_eV": -3.81, "lower_mark_eV": -4.7, "upper_mark_eV": -2.5}, "F 2p": {"electrons_per_atom": 5.7, "centre_eV": -2.48, "lower_mark_eV": -4.4, "upper_mark_eV": -1.6}}, "shares_within_0.3_eV_of_the_valence_band_top_percent": {"Tl 6s": 49, "F 2p": 46, "Ga 4p": 1, "the rest": 3}, "shares_within_0.3_eV_of_the_conduction_band_bottom_percent": {"Tl 6p": 69, "F 2p": 6, "Ga 4s": 4, "Tl 6s": 1, "the rest": 20}, "shares_of_the_highest_filled_state_percent": {"Tl 6s": 50, "F 2p": 48, "the rest": 2}, "shares_of_the_lowest_empty_state_percent": {"Tl 6p": 69, "F 2p": 6, "Ga 4s": 4, "the rest": 21}}, "structure": {"cell": {"a": 6.395, "c": 14.546}, "sites": [["K", "6c", 0, 0, 0.2634], ["Tl", "3a", 0, 0, 0], ["Ga", "3b", 0, 0, 0.5], ["F", "18f", 0.0323, 0.2569, 0.5759]], "relaxed_in": "r²SCAN", "starting_structure": "a calculated one from the Alexandria database"}, "ground_state": {"method": "r²SCAN", "program": "our DFT code", "energy_above_hull_meV_per_atom": 25, "magnetic_order": "none"}, "notes_on_the_results": {"notes": ["The highest energy at which K 3p holds most of the states is −10.97 eV, and the next band begins 2.05 eV above that."]}, "run_times": {"this_property": ["Our DFT code, r²SCAN single point with density of states (10 atoms, 5×5×5 k-mesh, 11×11×11 k-mesh for the density of states): 22 s on 16 vCPUs (Intel Xeon)."]}}